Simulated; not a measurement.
{"formula": "Y4Ge3Si", "space_group": "Pmm2", "property": "relaxed structure and formation energy", "method": {"name": "r²SCAN", "program": "dft", "known_error": "On alloys and other crystals with few anions or none in our tests, it missed measured formation enthalpies by 0.05 eV per atom and volumes by 1.5% on average. Its competing phases and elements may have used any of our builds. Put on one zero, their energies agreed within 0.13 meV per atom in nine of ten, but about one magnetic run in fifty ended in another state."}, "notes": ["A learned potential took the relaxation's first steps, and DFT finished it. No distortion of lower symmetry was looked for, except any that an order of spins or orbitals brings, so the crystal may be unstable against one.", "The hull is built from a list of measured and predicted phases of these elements, in the same method. Most of those were relaxed by a learned potential and then loosely by DFT, which in a few left the potential's cell as it was.", "In our tests the cohesive energies of 22 transition metals missed by 0.4 eV per atom on average, and a compound carries its elements' errors in proportion.", "The states at the Fermi level are averaged over about 0.1 eV.", "A label such as Y1 counts that element's sites, in the structure's order.", "The formation energy is relative to hcp Y (ferromagnetic in r²SCAN, unlike the real metal; the moments lower that metal by about 40 meV per Y atom), diamond Ge and diamond Si.", "Our list of phases has no other structure of this formula, so none was compared."], "values": {"formation_energy_eV_per_atom": -0.953, "energy_above_hull_meV_per_atom": 5, "cohesive_energy_eV_per_atom": 5.05, "band_gap_eV": 0.0, "states_at_fermi_level_per_eV_per_atom": 0.44, "unenhanced_sommerfeld_coefficient_mJ_per_K2_per_mol_of_atoms": 1.04, "density_g_per_cm3": 5.56, "volume_Å3_per_atom": 22.46, "magnetic_order": "none", "dimensions_of_bonding": 3, "is_polar": true, "nearest_neighbours_Å": {"Ge–Si": 2.6, "Ge–Ge": 2.66, "Y–Ge": 2.96}, "neighbours": {"Y1": "3 Ge (1 at 2.97 and 2 at 3.17 Å), 4 Si at 2.97 Å and 6 Y (2 at 3.54 and 4 at 3.74 Å)", "Y2": "7 Ge (4 at 2.96, 1 at 3.00 and 2 at 3.21 Å) and 2 Y at 3.58 Å", "Y3": "5 Ge at 2.97 Å, 2 Si at 3.17 Å and 2 Y at 3.54 Å", "Y4": "6 Ge (4 at 2.97 and 2 at 3.23 Å), 1 Si at 2.98 Å and 6 Y (2 at 3.58 and 4 at 3.74 Å)", "Ge1 and Ge3": "2 Ge at 2.66 Å (95° apart) and 7 Y at 2.96 to 3.23 Å", "Ge2": "2 Si at 2.60 Å (98° apart) and 7 Y (4 at 2.97, 1 at 3.00 and 2 at 3.17 Å)", "Si": "2 Ge at 2.60 Å (98° apart) and 7 Y (4 at 2.97, 1 at 2.98 and 2 at 3.17 Å)"}, "shortest_distances_of_other_pairs_Å": {"Si–Si": 3.92}, "lowest_mixture_of_other_formulas": [{"formula": "YGe", "space_group": "Cmcm", "share_of_atoms": 0.75, "formation_energy_eV_per_atom": -0.977, "structure_is_from": "the Materials Project"}, {"formula": "YSi", "space_group": "Cmcm", "share_of_atoms": 0.25, "formation_energy_eV_per_atom": -0.9, "structure_is_from": "the Materials Project"}], "energy_above_that_mixture_meV_per_atom": 5}, "structure": {"cell": {"a": 3.918, "b": 4.293, "c": 10.683}, "sites": [["Y", "1a", 0, 0, 0], ["Y", "1b", 0, 0.5, 0.4993], ["Y", "1c", 0.5, 0, 0.2762], ["Y", "1d", 0.5, 0.5, 0.7795], ["Ge", "1a", 0, 0, 0.7223], ["Ge", "1b", 0, 0.5, 0.2184], ["Ge", "1c", 0.5, 0, 0.5539], ["Si", "1d", 0.5, 0.5, 0.0582]], "relaxed_in": "r²SCAN", "before_relaxation": {"source": "a guess, made by putting other elements into another crystal's structure, and relaxing or resizing it with learned potentials", "space_group": "Pmm2", "cell": {"a": 3.938, "b": 4.291, "c": 10.703}, "sites": [["Y", "1a", 0, 0, 0], ["Y", "1b", 0, 0.5, 0.4995], ["Y", "1c", 0.5, 0, 0.278], ["Y", "1d", 0.5, 0.5, 0.7809], ["Ge", "1a", 0, 0, 0.7226], ["Ge", "1b", 0, 0.5, 0.2179], ["Ge", "1c", 0.5, 0, 0.5554], ["Si", "1d", 0.5, 0.5, 0.0598]]}}, "notes_on_the_results": {"notes": ["The relaxed crystal is itself among the listed phases, one built by analogy with a form of Ho₄Ge₃Si.", "No lower state came from starting with parallel spins."]}, "run_times": {"relaxation_and_ground_state": ["The learned potential PET-MAD, first guess at the structure, which DFT may not use (8 atoms): 10 s on 4 vCPUs (Intel Xeon).", "r²SCAN single point, 5 runs (8 atoms): from 15 s (192 k-points, light settings) to 33 s (528 k-points) on 4 vCPUs (AMD EPYC), summing to 2.0 min.", "r²SCAN relaxation (8 atoms, 200 k-points, 7 steps): 14 s on 16 vCPUs (AMD EPYC).", "r²SCAN single point with band energies (8 atoms, 252 k-points, bands at 240 k-points): 12 s on 16 vCPUs (AMD EPYC).", "Together these used 16 vCPU-minutes."]}}